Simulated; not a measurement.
{"formula": "Tl3Y2SbS6", "space_group": "C2/m", "property": "spin–orbit splittings at the band edges", "method": {"name": "r²SCAN with spin–orbit coupling", "program": "dft", "known_error": "In our tests on 11 semiconductors with no atom heavier than tellurium, r²SCAN's split-off energies were typically 5% under the measured ones (in Carrier and Wei, arXiv:cond-mat/0403409), while its gaps are usually too narrow, and its spin splittings have had only one test against measurement (Sakano et al., arXiv:1205.3005)."}, "notes": ["The bands, and so the gap, were made self-consistent with spin–orbit coupling, with no atom moved.", "The crystal has an inversion, which with time reversal keeps every level twofold, so no band's spins are split.", "Coordinates of k are in the reciprocal axes of the conventional cell.", "The remaining notes are on the crystal's structure and ground state.", "Without spin–orbit coupling, a narrow gap in r²SCAN+rVV10 of a compound of Sb, Te, Hg or Tl can be too wide as well as too narrow.", "With spin–orbit coupling a gap in r²SCAN+rVV10 is usually too narrow, so it needn't be nearer the real one than the gap without."], "values": {"r²SCAN_gap_without_the_coupling_eV": 1.17, "r²SCAN_gap_with_the_coupling_eV": 1.03, "valence_top_at": "zone-boundary point k = (0, 0, 0.5)", "conduction_bottom_at": "zone-boundary point k = (0, 1, 0)", "valence_spin_splitting_meV": 0, "valence_spin_splitting_coefficient_α_eV_Å": 0, "conduction_spin_splitting_meV": 0, "conduction_spin_splitting_coefficient_α_eV_Å": 0}, "structure": {"cell": {"a": 6.931, "b": 12.012, "c": 7.76, "beta": 107.34}, "sites": [["Tl", "2a", 0, 0, 0], ["Tl", "4g", 0, 0.3324, 0], ["Y", "4h", 0, 0.1666, 0.5], ["Sb", "2d", 0, 0.5, 0.5], ["S", "4i", 0.2334, 0, 0.7018], ["S", "8j", 0.2338, 0.333, 0.7004]], "relaxed_in": "r²SCAN+rVV10", "starting_structure": "a calculated one from the Alexandria database"}, "ground_state": {"method": "r²SCAN+rVV10", "program": "dft", "energy_above_hull_meV_per_atom": 11, "magnetic_order": "none"}, "notes_on_the_results": {"notes": ["Without the coupling, neither edge is a threefold level that lies clear of the other bands, so no split-off energy is given."]}, "run_times": {"this_property": ["r²SCAN single point, 2 runs (12 atoms): 9 s (40 k-points) and 18 s (135 k-points) on 4 vCPUs (Intel Xeon).", "r²SCAN single point with band energies (12 atoms, 40 k-points, bands at 77 k-points): 5 s on 16 vCPUs (AMD EPYC).", "r²SCAN single point with band energies (12 atoms, 40 k-points, bands at 20 k-points): 13 s on 4 vCPUs (Intel Xeon).", "r²SCAN+SOC single point with band energies (12 atoms, 40 k-points, with a search for the band edges over many further k-points): 10 s on 16 vCPUs (Intel Xeon).", "Together these used 6.7 vCPU-minutes."]}}